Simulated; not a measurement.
{"formula": "Mn2O3Br", "space_group": "Pnma", "property": "magnetic ordering temperature, exchange couplings and magnons", "method": {"name": "r²SCAN+U (U = 1.7 eV on Mn) fit to collinear orders' energies, with a classical Monte Carlo", "program": "The DFT code and UppASD 6.0.2", "known_error": "On oxides and fluorides with a U it was mostly too low, and came within a quarter of the measured ordering temperature for 7 of 9 in our first test but only 1 of 11 in a second, where it gave 0.1 to 2 times the measured one, and it was far too high for a ferromagnetic iodide."}, "notes": ["The couplings are from the energies of collinear orders, with the relaxed crystal held. 24 runs were made, in cells of up to 48 atoms. The k-meshes have 32 to 72 points.", "The magnons are from linear spin-wave theory without anisotropy.", "The Curie–Weiss temperature is much rougher than an ordering temperature, and can have the wrong sign where couplings compete.", "A coupling's neighbours are the number of such pairs that an atom of its first site has, on average.", "With a U the couplings and magnons may still be too strong. Classical spins order too low, which can hide that in the temperature.", "An element's sites are numbered as they come in the structure.", "The remaining notes are on the crystal's structure and ground state.", "In our tests on oxides, the gap in r²SCAN with a U missed measured ones by 0.5 eV on average, and was about as often too wide as too narrow.", "r²SCAN+U can choose the wrong magnetic order, or give one to a crystal that really has none."], "caution": "Some of these results are doubtful; see the notes after them.", "values": {"neel_temperature_K": 151, "mean_field_temperature_K": 285, "curie_weiss_temperature_K": 134, "model_keeps_the_order": true, "magnon_bandwidth_meV": 71, "fastest_magnon_speed_km_per_s": 6.7, "slowest_magnon_speed_km_per_s": 2.9, "mean_spins_with_what_they_induce_μB": {"Mn1": 4.0, "Mn2": 3.0}, "chief_couplings": [{"pair": "Mn1–Mn2", "distance_Å": 2.87, "neighbours": 2, "spins": "opposed", "J_meV": -15.1}, {"pair": "Mn1–Mn2", "distance_Å": 3.29, "neighbours": 2, "spins": "parallel", "J_meV": 11.8}, {"pair": "Mn1–Mn2", "distance_Å": 4.78, "neighbours": 2, "spins": "parallel", "J_meV": 0.9}, {"pair": "Mn1–Mn2", "distance_Å": 5.51, "neighbours": 2, "spins": "opposed", "J_meV": 0.8}, {"pair": "Mn1–Mn2", "distance_Å": 5.54, "neighbours": 2, "spins": "opposed", "J_meV": 0.6}, {"pair": "Mn2–Mn2", "distance_Å": 2.93, "neighbours": 2, "spins": "opposed", "J_meV": 7.8}, {"pair": "Mn2–Mn2", "distance_Å": 5.76, "neighbours": 2, "spins": "parallel", "J_meV": -0.41}, {"pair": "Mn1–Mn1", "distance_Å": 3.35, "neighbours": 2, "spins": "parallel", "J_meV": 21.6}, {"pair": "Mn1–Mn1", "distance_Å": 5.85, "neighbours": 2, "spins": "parallel", "J_meV": 1.2}, {"pair": "Mn1–Mn1", "distance_Å": 6.11, "neighbours": 4, "spins": "opposed", "J_meV": 0.38}, {"pair": "Mn1–Mn1", "distance_Å": 6.11, "neighbours": 4, "spins": "opposed", "J_meV": 0.35}]}, "structure": {"cell": {"a": 5.851, "b": 6.703, "c": 8.382}, "sites": [["Mn", "4a", 0, 0, 0], ["Mn", "4c", 0.1761, 0.25, 0.2492], ["O", "4c", 0.1704, 0.25, 0.0245], ["O", "8d", 0.0667, 0.5652, 0.7776], ["Br", "4c", 0.1457, 0.25, 0.5443]], "relaxed_in": "r²SCAN+U (U = 1.7 eV on Mn)", "starting_structure": "a calculated one from the Materials Project"}, "ground_state": {"method": "r²SCAN+U", "program": "dft", "energy_above_hull_meV_per_atom": 155, "magnetic_order": "antiferromagnetic"}, "notes_on_the_results": {"notes": ["They are fitted to E = −Σ J e·e over pairs of unit vectors, so a positive J favours parallel spins. There are 16 couplings, out to 6.1 Å, which take in those of longer bonds. Of the couplings, 5 are too small to tell from none, and taken as none. The fit misses the energies by 0.35 meV per spin, where those energies span 53 meV per spin. With only 7 of the couplings it misses by 0.97, so the others may be standing in for something else, and the results are rough.", "All of one atom's couplings add up to: Mn1 +95.6, Mn2 +36.4 meV. In such a sum each counts as positive where it favours this order. In the model, parallel spins lie 18 meV per spin above this order, with the structure held.", "In the model this order is stable against every small turn, so no spiral, canting or other order lies lower.", "With the same couplings, quantum spins that all had one S would have mean-field and Curie–Weiss temperatures (S + 1)/S times as large as these classical ones. But the model's moments differ in size, and if the real spins do too, no such factor holds."]}, "run_times": {"this_property": ["r²SCAN+U single point, 24 runs (spin-polarised): from 11 s (24 atoms, 72 k-points) to 45 s (48 atoms, 32 k-points) on 16 vCPUs (AMD EPYC), summing to 10 min.", "UppASD, classical Heisenberg Monte Carlo temperature scan with the model's ground state and spin waves (8 spins and 72 couplings per cell, supercells of some thousands of spins): 17 s on 16 vCPUs (AMD EPYC).", "Together these used 2.8 vCPU-hours."]}}